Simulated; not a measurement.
{"fragment": "SiCl3CH3", "formula": "SiCH3Cl3", "face": "CoSi(100)", "about": "Part of a network of reactions for the thermal atomic layer deposition of CoSi on itself. The slab was cut from the crystal at rev-vdW-DF2's lattice (a = 4.419 Å), and is 7.5 Å thick, with its lowest 50% of atoms held and Co and Si outermost. In rev-vdW-DF2 it had the lowest surface energy, by only 1 to 3%, of 29 endings of 6 low-index faces that aren't polar, each in its smallest cell, at chemical potentials midway between those of the film's equilibria with its two neighbouring solids. In rev-vdW-DF2's tests of this slab with Cl, CO and an adatom, a finer k-mesh than the energies' moved an energy of adsorption by up to 0.008 eV (0.5%), a wider cell (where the site was the same) by 0.005 eV (0.3%), and more held layers by 0.01 eV (0.7%), where the percentages are of those energies' mean size. The clean slab has no moment in rev-vdW-DF2, but r²SCAN+rVV10 has a magnetic state that is 20 meV an atom lower, which isn't used.", "method": "Plane-wave PAW DFT. rev-vdW-DF2 made the structures and vibrations, from starts that learned potentials proposed, and r²SCAN+rVV10, optB88-vdW and RPBE are single points on those structures. optB88-vdW is close kin to rev-vdW-DF2, so their agreement shows little, and RPBE has no dispersion, so it binds large fragments too weakly. A star marks what is adsorbed. Each fragment is alone in its cell on a clean face, where a film that grows is crowded and rough. Energies are electronic, with no zero-point energy unless they say so. The slab is Co48Si48, with its lowest 48 atoms held, in a cell of 1.17 nm² by 25 Å, with a dipole correction. Its k-mesh is 2×2 shifted for structures and 3×3 for energies, which are extrapolated from a Gaussian smearing of 0.2 eV. Each energy had a search for lower electronic states. rev-vdW-DF2's also tested for a magnet, and the other methods have spin only where it found one. Free molecules and solids were relaxed in rev-vdW-DF2 too, in cells and meshes of their own, and each method has one cutoff for them and the slab. Atoms count as bonded within 1.22 times the sum of their covalent radii plus 0.1 Å, and hollows of different stacking aren't told apart. Wavenumbers are with the slab held still, so by the reduced mass the stretch of a bond to one of its atoms is too low, by up to about half where that atom is much the lighter.", "search": "The learned potential PET-MAD relaxed 112 starts, which were made by bringing the free molecule down onto the face, so a form that lies behind a barrier isn't among them. It then tried 96 changes to the lowest. Another learned potential relaxed 144 more starts. DFT relaxed 5 of the proposed structures.", "known_errors": ["Against 9 binding energies of H, O and small molecules on Ru, Rh and Ir, derived from measurements, the mean absolute error was 0.33 eV (29% of the mean size) in rev-vdW-DF2, 0.49 (43%) in r²SCAN+rVV10, 0.33 (29%) in optB88-vdW and 0.29 (25%) in RPBE. In rev-vdW-DF2, all of them were too strong. RPBE's error is mostly that of NH₃ and two alkanes, which it binds too weakly or not at all. In rev-vdW-DF2, 7 differences between them of over 0.2 eV (0.61 on average) were 25% off, and 100% had the right sign. So rev-vdW-DF2 missed our pass mark (0.2 eV and 25%, with differences under 50% off and 85% right in sign). Trends between faces are barely tested. No measured case had a halogen, a precursor or a large ligand, or was on Mo or a compound.", "A random 75 early fragments were searched again, about three times as hard and from another seed. In rev-vdW-DF2 that found a state over 0.1 eV lower (3% of a mean formation energy) in 6 of them, by at most 0.8 eV. The larger ones among them had had about 50 to 65 starts on PET-MAD, where later ones have 112."], "adsorption_energy_eV": {"reaction": "SiCl3CH3(g) → SiCl3CH3*", "rev-vdW-DF2": -0.7, "r²SCAN+rVV10": -0.8, "optB88-vdW": -0.78, "RPBE": 0.19, "range": "0.99 eV, 160% of their mean size (0.10 eV without RPBE)", "signs": "differ, but only by RPBE's"}, "formation_energy_eV": {"reaction": "CH4(g) + SiH4(g) + 3 HCl(g) → SiCl3CH3* + 4 H2(g)", "rev-vdW-DF2": -3.08, "r²SCAN+rVV10": -3.29, "optB88-vdW": -3.23, "RPBE": -1.77, "range": "1.52 eV, 53% of their mean size (0.21 eV without RPBE)", "signs": "agree"}, "desorption": {"about": "Whole, by detailed balance with an ideal gas, assuming that every collision sticks with no barrier, on 15 sites a nm². It may react sooner. The adsorbate's atoms vibrate harmonically on a rigid slab, with imaginary modes and those under 50 cm⁻¹ raised to that, which understates the entropy of what is loosely bound.", "°C": [200, 300, 400], "rev-vdW-DF2_zero_point_change_on_adsorbing_eV": 0.02, "free_energy_of_adsorption_at_10_Pa_eV": {"rev-vdW-DF2": [0.56, 0.81, 1.05], "r²SCAN+rVV10": [0.45, 0.7, 0.94], "optB88-vdW": [0.48, 0.73, 0.97]}, "log10_rate_constant_per_s": {"rev-vdW-DF2": [9.8, 10.9, 11.6], "r²SCAN+rVV10": [8.6, 9.9, 10.8], "optB88-vdW": [8.9, 10.2, 11.0], "range": [1.2, 1.0, 0.8]}, "unbound_at_this_structure_or_too_weakly_bound_for_a_rate_in": ["RPBE"]}, "in_rev-vdW-DF2": {"bonded": "Cl to 1 Co", "bonds_to_the_slab_Å": {"Cl7–Co(s)": [2.4]}, "own_bonds_Å": {"C1–H2": 1.1, "C1–H3": 1.1, "C1–H4": 1.1, "C1–Si5": 1.84, "Si5–Cl6": 2.05, "Si5–Cl7": 2.1, "Si5–Cl8": 2.05}, "bader_charge_e": -0.01, "bader_charges_e": {"C1": -0.77, "H2": 0.05, "H3": 0.05, "H4": 0.05, "Si5": 2.8, "Cl6": -0.74, "Cl7": -0.72, "Cl8": -0.73}, "work_function_eV": {"clean": 4.79, "with_it": 4.42}, "d_band_centre_of_the_bonded_atoms_when_clean_eV": -1.05, "largest_move_of_a_slab_atom_Å": 0.11, "wavenumbers_cm-1": "5 26 33 57 71 88 153 167 174 208 215 223 411 507 559 740 783 793 1243 1387 1390 2933 3013 3031", "structure_Å": "C1 0.00 0.00 3.30; H2 -0.61 -0.56 4.02; H3 1.06 -0.29 3.42; H4 -0.33 -0.27 2.28; Si5 -0.21 1.81 3.60; Cl6 -2.13 2.42 3.22; Cl7 1.07 2.95 2.38; Cl8 0.29 2.32 5.51; Co(s) 0.70 2.60 0.03"}, "run_times": ["a search for a fragment's poses with the learned potential PET-MAD (104 atoms): 836 s on 16 vCPUs (AMD EPYC).", "relaxations with a learned potential, and not DFT (104 atoms): 8 s on one shared H100.", "rev-vdW-DF2 relaxation of a slab, 7 runs (96 to 104 atoms): 26 to 625 s each on 16 vCPUs (AMD EPYC, Intel Xeon).", "rev-vdW-DF2 single point on a slab, with a search for lower electronic states, 3 runs (96 to 104 atoms): 18 to 767 s each on 16 vCPUs (AMD EPYC).", "r²SCAN+rVV10 single point on a slab, with a search for lower electronic states, 2 runs (96 to 104 atoms): 173 to 253 s each on 16 vCPUs (AMD EPYC).", "optB88-vdW single point on a slab, with a search for lower electronic states, 2 runs (96 to 104 atoms): 42 to 101 s each on 16 vCPUs (AMD EPYC).", "RPBE single point on a slab, with a search for lower electronic states, 2 runs (96 to 104 atoms): 36 to 103 s each on 16 vCPUs (AMD EPYC).", "rev-vdW-DF2 force constants of an adsorbate by finite differences in the DFT code, 2 runs (104 atoms): 568 to 623 s each on 16 vCPUs (AMD EPYC)."]}